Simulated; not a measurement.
{"material": "amorphous SiO₂/largely crystalline HfO₂ with an oxide layer of 50% Ge and 50% Rb, at 3.6×10¹⁴ cations/cm²", "family": "thinner and thicker dipole layers between amorphous silica and largely crystalline hafnia", "design": {"dopant": "Rb", "codopant": "Ge", "share": 50, "cations": 4}, "added_cations_1e14_per_cm2": {"Ge": 1.81, "Rb": 1.81}, "method": "Learned potentials made this structure. NEP89 quenched the two films, and PET-MAD relaxed them, and then, with every mass set to 25 u, melted the middle of the stack at 5000 K, held it at 3200 K for 4.5 ps, cooled it to 1400 K in 9 ps and then to 100 K, and relaxed it. r²SCAN at 500 eV (PAW, Γ point, dipole correction) then relaxed it for up to 12 steps, towards 0.12 eV/Å. Atoms tagged 0 stayed where the potentials put them, and those tagged 2 moved as one body. The undoped stacks' and crystalline oxides' values were calculated beforehand in the DFT code, with the same PAW files. A threshold shift is the vacuum step of a blank, which is the same stack with a layer of HfO₂, less this stack's. The blank's layer has as many cations as this one. What HSE06 adds to the blank is taken from a blank with eight. No cell was tested for whether bonds still join the silica to the hafnia.", "check_against_measurements": "At this dose the method failed its check. With La, Al and Y, mean shifts from the blank were 0.165 V off, where predicting no shift gives 0.166, though the three came out in the measured order. From the stack with no layer, which wasn't the check's zero, they were 0.05 V off. The measured values were interpolated or scaled from other doses, and the other elements and quantities are unchecked at this one. No measured shift was compared for Ge. No measured shift was compared for Rb.", "limits": "There is no silicon channel, gate metal or fixed charge, and the layer was put at the interface by hand. The potentials have no explicit long-range electrostatics. PET-MAD's energies favour large dipoles more than r²SCAN's do, so it probably exaggerates differences between layers. The slab's free faces can set its gap. The melt's height is fixed by an assumed volume for each oxide, which the added thickness mostly repeats.", "note": "This is one small glass. Its step scatters from glass to glass by 0.6 to 1.2 V, depending on the layer, so only the mean of many is a prediction. A state's shares are as the DFT code divides it among the atoms, and another division would give other shares.", "zero_of_the_shifts": "The blank only adds HfO₂ to HfO₂, which should shift nothing, yet its vacuum step lies 0.21 ± 0.05 V from that of the stack with no layer, for an unknown cause. So the zero of these shifts is unsure by about that much, and those from the blank were mostly more negative than the measured ones.", "threshold_shift_of_all_cells_V": {"mean": -0.811, "standard_error": 0.086, "cells": 125, "mean_from_the_stack_with_no_layer": -0.596}, "r2SCAN": {"vacuum_step_hafnia_less_silica_eV": -0.758, "slab_gap_eV": 4.269, "highest_filled_state_shares": {"O": 0.95, "Si": 0.0, "Hf": 0.05, "Rb": 0.0, "Ge": 0.0}, "lowest_empty_state_shares": {"O": 0.4, "Si": 0.0, "Hf": 0.59, "Rb": 0.0, "Ge": 0.01}, "threshold_shift_V": -0.813, "largest_force_left_eV_per_angstrom": 0.065, "dopants": {"Ge": {"effective_coordination_number": 4.24, "oxygen_bond_angstrom": 1.794, "share_of_its_oxygens_on_Si": 0.22, "share_of_its_oxygens_on_Hf": 0.78}, "Rb": {"effective_coordination_number": 9.31, "oxygen_bond_angstrom": 3.172, "share_of_its_oxygens_on_Si": 0.65, "share_of_its_oxygens_on_Hf": 0.5}}, "Si_O_Si_bridges": 45, "oxygens_on_one_Si": 6, "O_O_bonds": 0}, "structure_from_the_learned_potentials": {"cell_angstrom": [10.5, 10.5, 28.0], "elements": "O O O O O Si Si O O O O O O O Si O O Si O O O Si Si Si Si O O Si O O O Si O Si O O O O O O O Si O O O Si O Si O O Si Si O O Si O Si O O Si Si O O O Si O Si O O Si O Si Hf Hf Hf Hf Hf O O O O Hf O O Hf O Hf Hf Hf O O O O Hf O Hf O O O O O O O O O O O O O O O Hf Hf O Hf O Hf O O O Hf O Hf O O O O Hf O Hf O Hf Hf Hf O O O O O O O O O Hf O O O Rb Rb Ge O Ge O", "tags": "111011110011111000011110100010110000011011011000010000010010110001100001212121212122212122111222111222212211211212212212111122111111212212212211111111111", "positions_angstrom": [[2.909, 9.162, 13.392], [2.705, 7.403, 10.554], [1.978, 4.329, 10.138], [6.349, 4.383, 5.866], [7.049, 8.873, 9.507], [3.798, 6.648, 11.58], [3.326, 3.798, 10.902], [5.329, 7.235, 11.531], [3.03, 7.819, 6.218], [0.044, 4.913, 8.596], [10.172, 0.243, 10.221], [7.841, 2.825, 12.376], [8.366, 9.698, 11.751], [6.916, 4.831, 11.29], [2.144, 10.04, 12.327], [4.617, 9.996, 6.387], [5.6, 1.878, 5.872], [1.66, 4.864, 8.653], [2.139, 3.711, 7.62], [4.166, 5.178, 10.922], [7.865, 7.145, 11.397], [7.612, 3.424, 10.925], [2.508, 8.754, 9.602], [7.954, 4.515, 6.13], [6.537, 6.329, 10.907], [3.749, 8.804, 8.567], [10.024, 2.492, 7.552], [2.183, 3.877, 6.0], [6.596, 2.575, 10.033], [4.959, 3.397, 7.946], [0.536, 9.625, 12.407], [8.165, 1.879, 13.647], [3.728, 3.622, 5.57], [8.817, 10.15, 6.266], [9.662, 0.844, 5.535], [1.021, 2.878, 5.404], [1.15, 9.013, 8.565], [2.317, 2.81, 14.903], [6.398, 6.38, 9.289], [2.187, 6.271, 8.058], [2.95, 3.46, 12.419], [3.036, 2.302, 13.557], [5.723, 0.973, 8.345], [9.57, 8.288, 9.883], [2.55, 9.929, 10.735], [6.803, 7.678, 8.417], [1.872, 5.429, 5.591], [10.202, 9.527, 9.049], [5.679, 7.827, 7.248], [2.216, 1.08, 12.838], [5.149, 3.364, 6.318], [10.038, 2.383, 5.924], [9.385, 9.998, 7.768], [8.171, 4.303, 7.746], [5.798, 0.552, 6.763], [4.031, 2.544, 10.142], [9.48, 3.697, 8.494], [8.848, 3.365, 5.384], [9.507, 1.094, 13.011], [4.233, 8.568, 7.053], [8.162, 8.539, 10.665], [9.002, 3.432, 10.04], [7.244, 10.468, 6.383], [8.555, 5.945, 5.614], [9.135, 7.288, 6.333], [4.575, 1.913, 13.875], [5.306, 2.347, 9.128], [8.223, 7.359, 7.692], [0.26, 7.228, 6.511], [1.817, 6.752, 6.546], [8.934, 8.699, 5.532], [9.782, 0.005, 11.83], [0.952, 1.277, 22.18], [5.384, 4.54, 18.375], [3.547, 3.027, 21.095], [10.396, 8.302, 18.604], [8.795, 6.527, 21.072], [3.847, 2.936, 18.853], [2.43, 4.776, 20.799], [5.646, 6.687, 14.766], [7.675, 4.778, 20.787], [2.793, 3.006, 16.853], [4.917, 3.031, 22.568], [7.36, 10.021, 22.605], [6.212, 1.275, 22.191], [8.966, 9.902, 18.987], [3.548, 6.529, 21.092], [7.894, 2.753, 16.937], [8.793, 10.027, 21.071], [2.104, 3.025, 22.616], [5.026, 9.73, 14.958], [1.436, 4.52, 17.419], [3.737, 7.833, 16.564], [6.212, 4.777, 22.188], [10.162, 3.027, 22.547], [0.956, 4.774, 22.182], [4.248, 1.515, 16.551], [6.343, 9.986, 18.663], [1.386, 1.884, 17.555], [4.957, 1.283, 20.609], [4.957, 8.277, 20.608], [7.361, 6.527, 22.603], [2.102, 6.527, 22.608], [3.886, 9.985, 18.918], [7.676, 8.276, 20.784], [10.204, 1.28, 20.59], [6.452, 2.756, 18.527], [9.294, 5.474, 16.744], [10.205, 8.281, 20.592], [6.734, 4.426, 16.67], [3.959, 4.784, 16.937], [6.213, 8.274, 22.187], [6.986, 6.414, 16.098], [7.36, 3.028, 22.605], [0.956, 8.278, 22.179], [3.692, 6.671, 18.947], [3.545, 10.03, 21.091], [4.916, 10.03, 22.563], [6.632, 1.035, 16.571], [2.101, 10.028, 22.612], [4.167, 8.004, 14.559], [9.074, 6.586, 19.053], [5.07, 1.139, 18.425], [6.117, 6.408, 18.169], [10.163, 6.528, 22.546], [4.916, 6.529, 22.568], [9.264, 3.138, 18.604], [5.042, 8.251, 18.347], [1.071, 6.704, 18.563], [2.558, 6.286, 17.276], [1.118, 6.95, 15.726], [10.246, 5.006, 18.465], [8.793, 3.028, 21.072], [10.464, 1.053, 18.507], [2.429, 1.279, 20.797], [10.204, 4.775, 20.594], [8.557, 6.875, 14.748], [2.431, 8.281, 20.798], [4.955, 4.782, 20.609], [1.003, 9.879, 18.363], [10.16, 10.033, 22.545], [7.676, 1.276, 20.793], [9.136, 0.985, 17.003], [7.782, 9.878, 17.297], [8.456, 2.735, 14.989], [3.318, 6.651, 13.094], [9.438, 8.429, 16.785], [0.956, 0.005, 15.345], [0.297, 6.21, 12.447], [5.468, 0.897, 15.038], [6.971, 0.851, 13.994], [9.89, 6.902, 15.844], [6.627, 8.334, 16.784]]}, "structure_after_r2SCAN": {"cell_angstrom": [10.5, 10.5, 28.0], "elements": "O O O O O Si Si O O O O O O O Si O O Si O O O Si Si Si Si O O Si O O O Si O Si O O O O O O O Si O O O Si O Si O O Si Si O O Si O Si O O Si Si O O O Si O Si O O Si O Si Hf Hf Hf Hf Hf O O O O Hf O O Hf O Hf Hf Hf O O O O Hf O Hf O O O O O O O O O O O O O O O Hf Hf O Hf O Hf O O O Hf O Hf O O O O Hf O Hf O Hf Hf Hf O O O O O O O O O Hf O O O Rb Rb Ge O Ge O", "tags": "111011110011111000011110100010110000011011011000010000010010110001100001212121212122212122111222111222212211211212212212111122111111212212212211111111111", "positions_angstrom": [[2.955, 8.971, 13.236], [2.672, 7.313, 10.465], [1.952, 4.299, 10.13], [6.349, 4.383, 5.866], [7.033, 8.895, 9.482], [3.745, 6.517, 11.466], [3.316, 3.717, 10.83], [5.255, 7.164, 11.535], [3.03, 7.819, 6.218], [0.044, 4.913, 8.596], [10.223, 0.248, 10.181], [7.863, 2.753, 12.304], [8.397, 9.733, 11.704], [6.984, 4.849, 11.302], [2.169, 9.89, 12.229], [4.617, 9.996, 6.387], [5.6, 1.878, 5.872], [1.66, 4.864, 8.653], [2.139, 3.711, 7.62], [4.188, 5.081, 10.78], [7.801, 7.211, 11.413], [7.616, 3.422, 10.901], [2.494, 8.692, 9.554], [7.954, 4.515, 6.13], [6.527, 6.325, 10.925], [3.749, 8.804, 8.567], [10.024, 2.492, 7.552], [2.183, 3.877, 6.0], [6.551, 2.635, 10.017], [4.959, 3.397, 7.946], [0.554, 9.482, 12.305], [8.242, 1.772, 13.521], [3.728, 3.622, 5.57], [8.817, 10.15, 6.266], [9.662, 0.844, 5.535], [1.021, 2.878, 5.404], [1.15, 9.013, 8.565], [2.338, 2.552, 14.723], [6.392, 6.393, 9.305], [2.187, 6.271, 8.058], [2.992, 3.343, 12.337], [3.076, 2.109, 13.384], [5.723, 0.973, 8.345], [9.549, 8.288, 9.87], [2.586, 9.86, 10.658], [6.803, 7.678, 8.417], [1.872, 5.429, 5.591], [10.202, 9.527, 9.049], [5.679, 7.827, 7.248], [2.203, 0.931, 12.686], [5.149, 3.364, 6.318], [10.038, 2.383, 5.924], [9.385, 9.998, 7.768], [8.171, 4.303, 7.746], [5.798, 0.552, 6.763], [3.969, 2.446, 10.063], [9.48, 3.697, 8.494], [8.848, 3.365, 5.384], [9.629, 1.073, 12.918], [4.233, 8.568, 7.053], [8.139, 8.57, 10.646], [9.006, 3.409, 10.022], [7.244, 10.468, 6.383], [8.555, 5.945, 5.614], [9.135, 7.288, 6.333], [4.613, 1.66, 13.613], [5.286, 2.333, 9.112], [8.223, 7.359, 7.692], [0.26, 7.228, 6.511], [1.817, 6.752, 6.546], [8.934, 8.699, 5.532], [9.854, -0.038, 11.774], [0.985, 0.893, 21.834], [5.399, 4.215, 18.068], [3.58, 2.644, 20.749], [10.413, 7.923, 18.26], [8.828, 6.144, 20.726], [3.875, 2.575, 18.54], [2.463, 4.392, 20.453], [5.696, 6.331, 14.467], [7.708, 4.394, 20.441], [2.821, 2.677, 16.637], [4.95, 2.648, 22.222], [7.392, 9.638, 22.259], [6.244, 0.892, 21.845], [8.983, 9.508, 18.638], [3.58, 6.145, 20.746], [7.912, 2.423, 16.735], [8.826, 9.643, 20.725], [2.137, 2.641, 22.27], [5.197, 9.444, 14.625], [1.459, 4.194, 17.07], [3.78, 7.523, 16.249], [6.245, 4.393, 21.842], [10.195, 2.643, 22.201], [0.989, 4.391, 21.836], [4.272, 1.159, 16.237], [6.386, 9.615, 18.328], [1.407, 1.572, 17.351], [4.99, 0.9, 20.264], [4.99, 7.894, 20.262], [7.394, 6.144, 22.257], [2.135, 6.144, 22.262], [3.926, 9.619, 18.572], [7.709, 7.893, 20.438], [10.237, 0.897, 20.244], [6.464, 2.424, 18.284], [9.307, 5.12, 16.427], [10.238, 7.897, 20.246], [6.729, 4.071, 16.396], [3.986, 4.447, 16.62], [6.246, 7.891, 21.841], [7.041, 6.033, 15.792], [7.393, 2.645, 22.259], [0.989, 7.894, 21.833], [3.736, 6.287, 18.598], [3.578, 9.647, 20.745], [4.949, 9.647, 22.217], [6.648, 0.721, 16.328], [2.134, 9.644, 22.266], [4.287, 7.731, 14.293], [9.107, 6.214, 18.704], [5.118, 0.77, 18.109], [6.181, 6.06, 17.867], [10.196, 6.145, 22.2], [4.949, 6.145, 22.222], [9.287, 2.773, 18.322], [5.088, 7.888, 18.018], [1.11, 6.344, 18.229], [2.588, 5.943, 16.925], [1.14, 6.618, 15.404], [10.29, 4.646, 18.132], [8.826, 2.644, 20.726], [10.47, 0.668, 18.181], [2.462, 0.896, 20.451], [10.237, 4.392, 20.248], [8.596, 6.504, 14.397], [2.464, 7.897, 20.452], [4.988, 4.398, 20.263], [1.014, 9.501, 17.993], [10.193, 9.649, 22.199], [7.708, 0.893, 20.447], [9.158, 0.623, 16.669], [7.805, 9.518, 16.947], [8.552, 2.607, 14.85], [3.227, 6.42, 12.958], [9.458, 8.065, 16.433], [1.166, -0.425, 15.224], [0.204, 6.134, 12.18], [5.511, 0.64, 14.77], [7.058, 0.718, 13.801], [9.913, 6.535, 15.513], [6.658, 7.96, 16.452]]}, "run_times": ["melt and quench of 2 cells with the learned potential PET-MAD, 64 runs (153 atoms): 1,929 to 5,661 s each on 4 vCPUs (AMD EPYC, Intel Xeon).", "r²SCAN relaxation, 128 runs (153 atoms): 96 to 841 s each on 16 vCPUs (AMD EPYC, Intel Xeon).", "HSE06 single point, 4 runs (153 atoms): 446 to 728 s each on 16 vCPUs (AMD EPYC, Intel Xeon)."]}